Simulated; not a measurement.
{"formula": "Mg3ZrNi8", "space_group": "R3m", "property": "Bader charges", "method": {"name": "r²SCAN, with Bader's analysis of the density", "program": "our DFT code", "known_error": "In our tests on over 100 crystals, our DFT code's and VASP's mean charges of an element differed by 0.01 e in the median, and by about 0.3 e at most, in perchlorates, where our DFT code's match a calculation with all the electrons."}, "notes": ["Sites are numbered by element in the order of the structure's list, and are given only where an element's atoms differ by 0.05 e or more.", "A Bader charge is not an oxidation state: in a salt it's usually smaller, and in an alloy it also counts how the atoms share the space.", "Our own script averages the atoms' charges, and gives any maximum of the density on a bond between two like atoms of a non-metal or metalloid to those atoms.", "Electrons between the atoms, as in an electride, count as an atom's unless the density has a maximum there."], "values": {"mean_charges_e": {"Mg": 1.58, "Zr": 1.49, "Ni": -0.78}, "charges_of_unlike_sites_e": {"Ni1": -0.73, "Ni2": -0.84, "Ni3": -0.76, "Ni4": -0.8}, "mean_basin_volumes_Å3": {"Mg": 5.6, "Zr": 14.1, "Ni": 15.6}}, "structure": {"cell": {"a": 4.789, "c": 23.519}, "sites": [["Mg", "3a", 0, 0, 0], ["Mg", "3a", 0, 0, 0.1224], ["Mg", "3a", 0, 0, 0.4924], ["Zr", "3a", 0, 0, 0.6191], ["Ni", "3a", 0, 0, 0.3086], ["Ni", "3a", 0, 0, 0.8082], ["Ni", "9b", 0.1654, 0.8346, 0.8918], ["Ni", "9b", 0.1665, 0.8335, 0.3912]], "relaxed_in": "r²SCAN", "starting_structure": "a calculated one from the Alexandria database"}, "ground_state": {"method": "r²SCAN", "program": "our DFT code", "energy_above_hull_meV_per_atom": 4, "magnetic_order": "none"}, "run_times": {"this_property": ["Our DFT code, r²SCAN single point with Bader charges (12 atoms, 784 k-points): 83 s on 4 vCPUs (AMD EPYC)."]}}